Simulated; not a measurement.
{"formula": "Cs4OsO6", "space_group": "R-3c", "property": "Bader charges", "method": {"name": "r²SCAN, with Bader's analysis of the density", "program": "our DFT code", "known_error": "In our tests on over 100 crystals, our DFT code's and VASP's mean charges of an element differed by 0.01 e in the median, and by about 0.3 e at most, in perchlorates, where our DFT code's match a calculation with all the electrons."}, "notes": ["A Bader charge is not an oxidation state: in a salt it's usually smaller, and in an alloy it also counts how the atoms share the space.", "Our own script averages the atoms' charges, and gives any maximum of the density on a bond between two like atoms of a non-metal or metalloid to those atoms.", "The values leave out spin–orbit coupling.", "The remaining notes are on the crystal's structure and ground state.", "The gap in r²SCAN is typically 20 to 30% too narrow, by our tests.", "With spin–orbit coupling a gap in r²SCAN is usually too narrow, so it needn't be nearer the real one than the gap without."], "values": {"mean_charges_e": {"Cs": 0.87, "Os": 2.91, "O": -1.07}, "mean_basin_volumes_Å3": {"Cs": 35.6, "Os": 8.8, "O": 15.7}}, "structure": {"cell": {"a": 10.968, "c": 14.227}, "sites": [["Cs", "6a", 0, 0, 0.25], ["Cs", "18e", 0.3603, 0, 0.25], ["Os", "6b", 0, 0, 0], ["O", "36f", 0.0116, 0.144, 0.4244]], "relaxed_in": "r²SCAN", "starting_structure": "a calculated one from the Alexandria database"}, "ground_state": {"method": "r²SCAN", "program": "our DFT code", "energy_above_hull_meV_per_atom": 0, "magnetic_order": "none"}, "run_times": {"this_property": ["Our DFT code, r²SCAN single point with Bader charges (22 atoms, 108 k-points): 38 s on 4 vCPUs (AMD EPYC)."]}}